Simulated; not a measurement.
{"formula": "Rb2AgI3", "space_group": "Pnma", "property": "spin–orbit splittings at the band edges", "method": {"name": "r²SCAN with spin–orbit coupling", "program": "dft", "known_error": "In our tests on 11 semiconductors with no atom heavier than tellurium, r²SCAN's split-off energies were typically 5% under the measured ones (in Carrier and Wei, arXiv:cond-mat/0403409), while its gaps are usually too narrow, and its spin splittings have had only one test against measurement (Sakano et al., arXiv:1205.3005)."}, "notes": ["The bands, and so the gap, were made self-consistent with spin–orbit coupling, with no atom moved.", "The crystal has an inversion, which with time reversal keeps every level twofold, so no band's spins are split.", "The remaining notes are on the crystal's structure and ground state.", "r²SCAN+rVV10 puts Cu's and Ag's filled d levels too high, so such a compound's gap is typically 1 to 2 eV too narrow, and can close.", "With spin–orbit coupling a gap in r²SCAN+rVV10 is usually too narrow, so it needn't be nearer the real one than the gap without."], "caution": "The crystal's structure or ground state is in some doubt; see the notes after the results.", "structure": {"cell": {"a": 10.134, "b": 4.869, "c": 19.846}, "sites": [["Rb", "4c", 0.0755, 0.25, 0.2104], ["Rb", "4c", 0.2541, 0.25, 0.9585], ["Ag", "4c", 0.1362, 0.25, 0.6365], ["I", "4c", 0.1925, 0.25, 0.7771], ["I", "4c", 0.3847, 0.25, 0.5706], ["I", "4c", 0.498, 0.25, 0.1016]], "relaxed_in": "r²SCAN+rVV10", "starting_structure": "a measured one from the Crystallography Open Database"}, "values": {"r²SCAN_gap_without_the_coupling_eV": 3.18, "r²SCAN_gap_with_the_coupling_eV": 2.96, "valence_top_at": "Γ", "conduction_bottom_at": "Γ", "valence_spin_splitting_meV": 0, "valence_spin_splitting_coefficient_α_eV_Å": 0, "conduction_spin_splitting_meV": 0, "conduction_spin_splitting_coefficient_α_eV_Å": 0}, "ground_state": {"method": "r²SCAN+rVV10", "program": "dft", "energy_above_hull_meV_per_atom": 0, "magnetic_order": "none"}, "notes_on_the_results": {"notes": ["Without the coupling, neither edge is a threefold level that lies clear of the other bands, so no split-off energy is given.", "The remaining notes are on the crystal's structure and ground state.", "The ground state's band edges weren't searched for again with spin–orbit coupling, so its gap with that may be too wide."]}, "run_times": {"this_property": ["r²SCAN single point (24 atoms, 12 k-points): 23 s on 4 vCPUs (Intel Xeon).", "r²SCAN single point (24 atoms, 42 k-points): 20 s on 16 vCPUs (Intel Xeon).", "r²SCAN single point with band energies, 3 runs (24 atoms, 12 k-points): from 20 s (bands at 17 k-points) to 36 s (bands at 37 k-points) on 16 vCPUs (AMD EPYC), summing to 78 s.", "r²SCAN+SOC single point with band energies (24 atoms, 12 k-points, with a search for the band edges over many further k-points): 41 s on 16 vCPUs (AMD EPYC).", "Together these used 39 vCPU-minutes."]}}